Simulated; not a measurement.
{"formula": "Mg2In2Se5", "space_group": "P-3m1", "property": "point defect", "of": {"defect": "N on Se's site", "site": ["Se", "2d", "1/3", "2/3", 0.8233]}, "method": {"name": "HSE06 supercell at one k-point, with the atoms held where r²SCAN+rVV10 left them after a search in PBEsol, and corrected for its size", "program": "VASP 6.6.1, with our DFT code for the band gap and the permittivities, and pydefect 0.10.1 for the correction", "known_error": "Only two deep acceptors' levels were checked, which were 0.06 and 0.13 eV deeper than measured; it binds localised holes less deeply than our study in r²SCAN, by up to 2 eV in the widest gaps."}, "notes": ["Only the nearest neighbours are listed, so longer bonds may be left out."], "caution": "Some of these results are doubtful; see the notes after them.", "values": {"host_band_gap_eV": 1.45, "stable_charges": null, "transition_levels": [{"charges": "+1/0", "above_valence_band_eV": null, "below_conduction_band_eV": null}, {"charges": "0/-1", "above_valence_band_eV": null, "below_conduction_band_eV": null}]}, "structure": {"cell": {"a": 4.021, "c": 16.431}, "sites": [["Mg", "2d", "1/3", "2/3", 0.0957], ["In", "2d", "1/3", "2/3", 0.6714], ["Se", "1a", 0, 0, 0], ["Se", "2d", "1/3", "2/3", 0.404], ["Se", "2d", "1/3", "2/3", 0.8233]], "relaxed_in": "r²SCAN+rVV10", "starting_structure": "a calculated one, made by putting other elements into a structure from the Materials Project or the Crystallography Open Database and relaxing it with the learned potential PET-OMat"}, "ground_state": {"method": "r²SCAN+rVV10", "program": "our DFT code", "energy_above_hull_meV_per_atom": 11, "magnetic_order": "none"}, "notes_on_the_results": {"notes": ["Charges from +1 to −1 were calculated, in a supercell of 63 atoms whose images lie 10.6 Å apart. There, at one mean-value k-point, away from Γ, VASP relaxed twelve defect structures with PBEsol, and then, with r²SCAN+rVV10, the best at each charge that the defect held. A relaxation stops, often at its first step in the second functional, once it is predicted to gain under 4 meV more in the first or 8 meV in the second, and that gain is counted. One that runs out of steps may have up to 50 meV left. The size correction (after Kumagai and Oba) uses a static permittivity of 9.0 to 13.5 by axis. Of three sites it is on the one that is lowest at a charge of −1, by 0.39 and 1.38 eV in PBEsol. Its other charges were started only there, and on another site its levels may differ.", "VASP then ran HSE06 on three of the defect's structures and on the perfect cell, with the atoms held. Those are the states that were stable in r²SCAN or might become so, and the hybrid hasn't tested any other charge. The valence-band top is the perfect cell's highest level, moved by r²SCAN's step from its k-point to the true top, and the gap of 1.4 eV is HSE06's by our DFT code.", "As the Fermi level rises through the gap, the defect's charge seems to go from +1 to 0, then −1. (+1/0) isn't settled: at a charge of 0, the study in r²SCAN, with self-interaction taken out, traps its hole, and the hybrid binds it less than that study does, and by under 0.6 eV if at all, on a structure from that study. The charge of +1 may not be stable at all, since the state at a charge of 0 may lie lower. (0/−1) isn't settled: at a charge of 0, the study in r²SCAN, with self-interaction taken out, traps its hole, and the hybrid binds it less than that study does, and by under 0.6 eV if at all, on a structure from that study. Whatever that state's energy, the charges +1 and −1 cross 0.15 eV above the valence-band top and 1.30 eV below the conduction-band bottom, so the acceptor level is at least that deep.", "Counting from the valence-band top, the study from r²SCAN+rVV10's energies, in the same gap, has (0/−1) at 0.31 eV. That study's energy at a charge of 0 isn't plain r²SCAN's, whose self-interaction tends to spread a carrier. The trapped hole's energy is taken from its orbital, as calculated in the same structure without that carrier.", "At a charge of −1, it has 1 In at 2.03 Å and 3 Mg at 2.06 Å, where Se had 1 In at 2.50 Å and 3 Mg at 2.68 Å. At a charge of +1, it has 1 Se at 2.01 Å, 3 Mg at 2.16 to 2.35 Å and 1 In at 2.17 Å, where Se had 1 In at 2.50 Å and 3 Mg at 2.68 Å, and lies 0.8 Å off the site, and one In atom has moved 1.5 Å off its site.", "With self-interaction taken out, the study in r²SCAN traps a hole 0.31 eV from the valence-band top, at a charge of 0. Methods can differ by half an eV or more on such a carrier, even on one structure.", "These further numbers aren't settled. A state at a charge of 0 isn't counted, since a carrier is bound less than in r²SCAN with its self-interaction taken out. If it is counted, then by HSE06's own states, at +1, 0 and −1, the metastable (0/−1) lies 0.14 eV above the valence-band top. The energy of so spread a hole depends on the cell. At its one k-point, the perfect crystal's highest filled level lies 0.02 eV below the valence-band top, and the hole gains up to 0.08 eV by exchange with itself.", "No starting structure put a second hole into the first one's distortion, so a state with two may lie lower than any here, which would deepen its level or add one.", "The remaining notes are on the crystal's structure and ground state.", "At its size, the gap in r²SCAN+rVV10 is typically 20 to 40% too narrow, by our tests, and can be under half the real one."]}, "run_times": {"this_property": ["Our DFT code, r²SCAN single point, 2 runs (9 atoms): 5 s (72 k-points) and 7 s (225 k-points) on 4 vCPUs.", "Our DFT code, r²SCAN single point with band energies, 2 runs (9 atoms, 72 k-points): 6 s (bands at 4 k-points) and 10 s (bands at 59 k-points) on 4 vCPUs.", "Our DFT code, HSE06 single point (9 atoms, 98 k-points): 62 s on 16 vCPUs (Intel Xeon).", "Our DFT code, r²SCAN single point with band energies (9 atoms, 98 k-points, bands at 4 k-points): 7 s on 4 vCPUs (Intel Xeon 6975P-C).", "Our DFT code, r²SCAN DFPT Γ-point phonons, permittivity and Born charges with their ground state (9 atoms, 144 k-points, 288-point k-mesh for the density and further k-points of its own for the field's response): 3.3 min on 4 vCPUs (AMD EPYC 9R45).", "pydefect, finite-size charge corrections, 23 runs: 2 to 4 s each on 4 vCPUs, summing to 54 s.", "Its runs, timed or not, include those on the perfect crystal, and the semilocal search for the defect's structures."]}}